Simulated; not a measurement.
{"formula": "ZnSe", "space_group": "F-43m", "property": "the optical frequencies, with the atoms that move in each", "method": {"name": "lattice dynamics at Γ, starting from the crystal as relaxed in SCAN", "program": "VASP 6.6.1", "run_in": "SCAN", "as_run": ["VASP calculated the vibrations at Γ from displacements in SCAN, for the relaxed crystal."], "in_general": "The harmonic frequencies at the zone centre of the primitive cell are calculated in the ground state's own method and magnetic order, for a metal or an insulator. They leave out the longitudinal shift, anharmonicity and the rest of the zone, so they can't show that a crystal is stable. Against 15 or more crystals' measurements, r²SCAN's and HSE06's highest frequency was typically 2 or 3% off, more if soft. Our DFT code gives the force constants, or VASP the forces on displaced atoms, from which our own scripts take them. The scripts impose the crystal's symmetry and the acoustic sum rule, and find the modes."}, "notes": ["VASP calculated the vibrations at Γ from displacements in SCAN, for the relaxed crystal."], "values": {"lowest_optical_vibration_at_Γ_in_cm⁻¹": 207, "highest_vibration_at_Γ_without_the_longitudinal_shift_in_cm⁻¹": 207}, "structure": {"cell": {"a": 5.648}, "sites": [["Zn", "4a", 0, 0, 0], ["Se", "4c", 0.25, 0.25, 0.25]], "relaxed_in": "SCAN", "starting_structure": "a measured one from the Crystallography Open Database"}, "notes_on_the_results": {"notes": ["Optical vibrations at Γ in cm⁻¹: 207 (×3). Its kinetic energy is 55% Zn and 45% Se. In a polar crystal these are the transverse frequencies.", "Each element's frequency in cm⁻¹, if one of its atoms moved in every primitive cell, all in step, with the other atoms held, as a root mean square over sites and directions: Zn 153 and Se 139. That leaves out the forces between an atom and its own copies, the nearest 4.0 Å away, so an atom that moved alone could be far faster. The root mean square of all the frequencies at Γ, with the three acoustic ones as zero, is 146 cm⁻¹."]}, "run_times": {"this_calculation": ["VASP, SCAN forces in one displaced cell for Γ phonons, 2 runs (2 atoms, 7×7×7 k-mesh): 33 s each on 16 vCPUs (AMD EPYC)."]}}